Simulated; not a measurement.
{"formula": "ZrCo2B2", "space_group": "I4/mmm", "property": "plasma frequency and Fermi velocity", "method": {"name": "r²SCAN", "program": "The DFT code and BoltzTraP2 26.3.1", "known_error": "In our tests on 28 metals, its plasma frequencies missed the measured ones by 13% in the median and were mostly too high, most of all in the magnets Fe and FeSn, at 1.7 and 2.6 times the measured."}, "notes": ["BoltzTraP2 interpolated the bands from 338 irreducible k-points. The sums over the Fermi surface are at 300 K, without spin–orbit coupling. The plasma frequency is Drude's, unscreened. All electrons are taken to have one mean free path λ, which isn't calculated. Correlations that make electrons heavier are left out.", "The remaining notes are on the crystal's structure and ground state.", "r²SCAN puts the magnetic metals Cr, Fe and Co too low in energy beside many of their compounds, so one that has been made can seem unstable, most of all where that element is among its competing phases."], "structure": {"cell": {"a": 3.461, "c": 8.522}, "sites": [["Zr", "2a", 0, 0, 0], ["Co", "4d", 0, 0.5, 0.25], ["B", "4e", 0, 0, 0.3801]], "relaxed_in": "r²SCAN", "starting_structure": "a calculated one, made by putting other elements into a structure from the Materials Project or the Crystallography Open Database and relaxing it with the learned potential PET-OMat"}, "values": {"plasma_frequency_eV": 5.84, "rms_fermi_velocity_1e5_m_per_s": 6.31, "resistivity_times_mean_free_path_1e-16_ohm_m2": 9.34, "lowest_plasma_frequency_eV": 4.72, "highest_plasma_frequency_eV": 7.6, "resistivity_times_mean_free_path_along_best_axis_1e-16_ohm_m2": 5.97, "resistivity_times_mean_free_path_along_worst_axis_1e-16_ohm_m2": 13.0}, "ground_state": {"method": "r²SCAN", "program": "dft", "energy_above_hull_meV_per_atom": 25, "magnetic_order": "none"}, "notes_on_the_results": {"notes": ["The plasma frequency is 4.72 eV in the ab plane and 7.60 along c, with a root mean square of 5.84. On their own k-mesh, these sums have 0.34 states per eV and atom at the Fermi level.", "The resistivity times λ is 13.0 × 10⁻¹⁶ Ω m² in the ab plane and 5.97 along c, with a harmonic mean of 9.34."]}, "run_times": {"this_property": ["r²SCAN single point with band energies, 3 runs (5 atoms, 864 k-points): from 7 s (bands at 153 k-points) to 13 s (bands at 320 k-points) on 4 vCPUs (AMD EPYC), summing to 30 s.", "BoltzTraP2, band interpolation and Boltzmann transport, 2 runs (5 atoms, 5 bands): 9 s (338 irreducible k-points) and 10 s (153 irreducible k-points) on 4 vCPUs (Intel Xeon).", "Together these used 3.3 vCPU-minutes."]}}